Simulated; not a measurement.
{"formula": "Sr3As4", "space_group": "Fdd2", "property": "point defect", "of": {"defect": "N on As's site", "site": ["As", "16b", 0.0859, 0.3299, 0.4811]}, "method": {"name": "r²SCAN+rVV10 supercell at one k-point, searched from several starting structures in PBEsol, corrected for its size, and set against HSE06's band edges", "program": "VASP 6.6.1, with our DFT code for the band edges and the permittivity, and pydefect 0.10.1 for the correction", "known_error": "This sort of defect wasn't checked systematically, but donors' levels deeper than 0.1 eV were 0.4 eV from measured ones on average, and anion vacancies' 0.6 eV, and localised holes were up to 0.8 eV too deep; formation energies were 0.5 eV off for Schottky and Frenkel pairs, nearly all in halides, and a like calculation of neutral oxygen vacancies was 0.8 eV off."}, "notes": ["Charges from +2 to −2 were calculated, in a supercell of 56 atoms whose images lie 12.0 Å apart. There, at one mean-value k-point, away from Γ, VASP relaxed 17 defect structures with PBEsol, and then, with r²SCAN+rVV10, the best at each charge that the defect held. A relaxation stops, often at its first step in the second functional, once it is predicted to gain under 4 meV more in the first or 8 meV in the second, and that gain is counted. One that runs out of steps may have up to 50 meV left. The size correction (after Kumagai and Oba) uses a static permittivity of 13.5 to 18.7 by axis. Of two sites it is on the one that is lowest at a charge of 0, by 0.65 eV in PBEsol. Its other charges were started only there, and on another site its levels may differ.", "N₂ is taken as no richer than at 1000 K and 1 bar, and all else is at 0 K."], "caution": "Some of these results are doubtful; see the notes after them.", "structure": {"cell": {"a": 14.845, "b": 17.854, "c": 5.975}, "sites": [["Sr", "8a", 0, 0, 0], ["Sr", "16b", 0.002, 0.1672, 0.4745], ["As", "16b", 0.0859, 0.3299, 0.4811], ["As", "16b", 0.0859, 0.4978, 0.001]], "relaxed_in": "r²SCAN+rVV10", "starting_structure": "a measured one from the Crystallography Open Database"}, "values": {"host_band_gap_eV": 1.14, "stable_charges": [1, 0], "transition_levels": [{"charges": "+1/0", "above_valence_band_eV": 0.23, "below_conduction_band_eV": 0.91}], "formation_energy_with_fermi_level_at_valence_band_top_eV": {"+1": 2.18, "0": 2.41, "-1": 4.46, "-2": 5.66}, "formation_energy_with_fermi_level_in_mid_gap_eV": 2.41, "growth_for_these_energies": {"favours_the_defect": "most", "chemical_potentials_from_elements_at_0_K_eV": {"N": -1.03, "As": -0.36}, "in_equilibrium_with": ["N₂ gas at 1000 K and 1 bar", "solid SrAs from the Materials Project"]}, "unpaired_electrons": {"+1": 1, "0": 0}}, "ground_state": {"method": "r²SCAN+rVV10", "program": "our DFT code", "energy_above_hull_meV_per_atom": 0, "magnetic_order": "none"}, "notes_on_the_results": {"notes": ["Aligned by the mean electrostatic potential, HSE06's valence-band top lies 0.17 eV below r²SCAN+rVV10's, and its conduction-band bottom 0.16 eV above r²SCAN+rVV10's, whose gap is 0.81 eV with the supercell's settings. Unless it is said below, a deep level stays put while those edges move, so its depth changes by that edge's shift.", "At the level (+1/0) the hole is localised on and around one N (one with 1 As and 4 Sr neighbours). Its energy is taken from the orbital that it empties, in the distorted cell with that orbital filled, since r²SCAN would spread it out, and moves with the valence-band top from r²SCAN to HSE06. In our tests holes that spread this far over their neighbours came out 0.2 to 0.3 eV too deep in a cell of the usual size.", "At a charge of 0, it has 1 As at 1.87 Å, where As had 1 As at 2.47 Å, and lies 0.8 Å off the site. At a charge of +1 the defect has the localised hole. 34% of its orbital is on one N, with 24% on one As nearby. The N's bond to As, of 1.87 Å, shortens by 0.06 Å, and its 4 bonds to Sr, of 2.66 to 2.87 Å, lengthen by between 0.04 and 0.16 Å.", "The following capture's numbers are only for information, and aren't settled, since the carrier is loosely trapped, and in GaN such a one's emission came out 0.8 eV too low. At a charge of +1 the defect can capture an electron from the conduction-band bottom, which frees 0.91 eV. The atoms then move, by 2.4 amu^½ Å in mass-weighted distance, and give 0.22 eV to phonons, so the emission peaks at 0.70 eV. Of that relaxation, 0.07 eV is the correction for the cell's size, mostly for the ions' polarisation beyond it. The motion and its forces are only those within the cell. By the forces that set off that motion, the phonons' mean energy is 34 meV, and so the Huang–Rhys factor is 6.4. That makes the band 0.20 eV wide at half its height in the cold, and 0.27 eV at 300 K. The two states' parabolas cross 0.57 eV up, which is the classical barrier to capture without light. Any error in HSE06's gap passes into these energies.", "At a charge of +1 the hole is no deeper than so loose a carrier can come out too deep, so it may not be localised at all. An electron that might trap itself beside it wasn't sought. Only the nearest neighbours are listed, so longer bonds may be left out.", "The remaining notes are on the crystal's structure and ground state.", "At its size, the gap in r²SCAN+rVV10 is typically 20 to 40% too narrow, by our tests, and can be under half the real one."]}, "run_times": {"this_property": ["Our DFT code, r²SCAN single point, 2 runs (14 atoms): 14 s (24 k-points) and 41 s (160 k-points) on 4 vCPUs (AMD EPYC).", "Our DFT code, r²SCAN single point with band energies (14 atoms, 81 k-points, bands at 89 k-points): 86 s on 16 vCPUs (Intel Xeon).", "Our DFT code, r²SCAN single point with band energies, 2 runs (14 atoms): 36 s (75 k-points, bands at 4 k-points) and 38 s (81 k-points, bands at 18 k-points) on 4 vCPUs (AMD EPYC).", "Our DFT code, HSE06 single point with band energies (14 atoms, 45 k-points, bands at 3 k-points): 6.7 min on 16 vCPUs (Intel Xeon).", "Our DFT code, r²SCAN DFPT Γ-point phonons, permittivity and Born charges with their ground state (14 atoms, 81 k-points, further k-points of its own for the field's response): 3.0 min on 16 vCPUs (AMD EPYC).", "pydefect, finite-size charge corrections, 33 runs: 2 to 3 s each on 4 vCPUs, summing to 75 s.", "Its runs, timed or not, include those on the perfect crystal, and any on an element, but not those behind its hull of competing phases."]}}